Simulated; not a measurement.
{"formula": "Zr2Co3CuAl2", "space_group": "P3m1", "property": "orbital make-up of the electronic states", "method": {"name": "r²SCAN, with Löwdin's projections of the states", "program": "our DFT code", "known_error": "In our tests on 61 crystals, our DFT code and VASP agreed within 0.05 eV on a centre and 1 point on a share nine times in ten, but another choice of orbitals often changes a share by 10 to 60% of itself, and typically moves a centre by 0.1 eV, or by 0.3 for an early metal's d and 0.7 for a metal's p."}, "notes": ["Our DFT code projects the states on free atoms' orbitals, made orthogonal by Löwdin's method, and our own script averages over energy, so counts and shares are approximate.", "A shell's centre is the mean energy of the middle 80% of its filled states, over all its element's atoms, and its marks are the means around their 10% and 90% points. Its count includes its share of the bonds, so a formally empty shell has one too.", "Energies are from the Fermi level, and states are counted down to −12 eV, or −17 for Zr 4d and Al 3p. A shell may have gaps between its marks, so its centre is a mean and needn't be a level. Weight in a distant band can pull a mark far out, and the centre too.", "Densities of states are of both spins, and are converged to about 5%, except beside narrow peaks and in dips. Those at the Fermi level are averaged over about 0.1 eV, so beside a steep edge they take in its tail.", "The rest of the states lies in shells that aren't named, such as most elements' outer s, or in no orbital, as between the atoms. Most metals' empty p shells aren't projected on, so their neighbours' counts and shares take in part of that weight.", "The remaining notes are on the crystal's structure and ground state.", "r²SCAN puts the magnetic metals Cr, Fe and Co too low in energy beside many of their compounds, so one that has been made can seem unstable, most of all where that element is among its competing phases.", "r²SCAN can give a metal moments that are too large, or that the real one lacks, and can choose the wrong order."], "caution": "The crystal's structure or ground state is in some doubt; see the notes after the results.", "structure": {"cell": {"a": 4.166, "c": 7.932}, "sites": [["Zr", "1a", 0, 0, 0], ["Zr", "1b", "1/3", "2/3", 0.4834], ["Co", "1a", 0, 0, 0.341], ["Co", "1a", 0, 0, 0.6451], ["Co", "1b", "1/3", "2/3", 0.1486], ["Cu", "1b", "1/3", "2/3", 0.826], ["Al", "1c", "2/3", "1/3", 0.2358], ["Al", "1c", "2/3", "1/3", 0.7332]], "relaxed_in": "r²SCAN", "starting_structure": "a calculated one from the Open Quantum Materials Database"}, "values": {"filled_shells": {"Zr 4d": {"electrons_per_atom": 3.2, "centre_eV": -2.22, "lower_mark_eV": -4.9, "upper_mark_eV": -0.4}, "Co 3d": {"electrons_per_atom": 7.8, "centre_eV": -2.06, "lower_mark_eV": -3.6, "upper_mark_eV": -0.8}, "Cu 3d": {"electrons_per_atom": 9.6, "centre_eV": -3.55, "lower_mark_eV": -4.3, "upper_mark_eV": -2.3}, "Al 3p": {"electrons_per_atom": 2.5, "centre_eV": -2.86, "lower_mark_eV": -5.5, "upper_mark_eV": -0.4}}, "states_at_the_fermi_level_per_eV_per_atom": 0.54, "mean_states_per_eV_per_atom_in_ranges_from_the_fermi_level": {"−1.5 to 0 eV": 1.05, "−0.3 to 0 eV": 0.68, "0 to 0.3 eV": 0.5, "0 to 1.5 eV": 0.49}, "shares_at_the_fermi_level_percent": {"Co 3d": 34, "Zr 4d": 29, "Al 3p": 20, "Cu 3d": 2, "the rest": 15}, "states_at_the_fermi_level_per_eV_per_atom_of_its_element": {"Zr 4d": 0.62, "Co 3d": 0.49, "Cu 3d": 0.094, "Al 3p": 0.44}}, "ground_state": {"method": "r²SCAN", "program": "our DFT code", "energy_above_hull_meV_per_atom": 114, "magnetic_order": "antiferromagnetic"}, "notes_on_the_results": {"notes": ["Within 1.5 eV of the Fermi level the density of states, per eV and atom and averaged over about 0.1 eV, is highest (1.52) at the lower end of that range. Within 1.5 eV of the Fermi level it is lowest (0.33) at +0.70 eV.", "The remaining notes are on the crystal's structure and ground state.", "In its magnetic order, a distortion strains the crystal by up to 0.2%, which is averaged out in the structure that is given."]}, "run_times": {"this_property": ["Our DFT code, r²SCAN single point with density of states (16 atoms, 486 k-points, 2,560-point k-mesh for the density of states, spin-polarised): 14 min on 16 vCPUs (Intel Xeon)."]}}